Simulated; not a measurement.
{"material": "amorphous Ta₄₃Hf₃₂Y₂₅ oxide", "family": "amorphous high-κ oxides", "design": {"base": "Ta", "second": "Hf", "second_percent": 32, "third": "Y", "third_percent": 25, "fourth": null, "fourth_percent": 0, "nitrogen": 0}, "nominal_atomic_percent": {"Hf": 10.36, "O": 67.64, "Ta": 13.92, "Y": 8.09}, "method": "One cell of this glass, which learned potentials quenched from the melt and DFT then relaxed. One cell's values scatter about the glass's. Springs kept the hot anions from pairing. So fast a quench leaves more disorder than a real glass has, and the composition may really crystallise or unmix. VASP then calculated the cells in r²SCAN+rVV10 at one k-point, without spin. A cell counts as relaxed if no force is over 0.15 eV/Å. A learned potential proposes how the ions follow a strain or a field, and directions in which it slides are pinned. That can leave one cell's modulus a fifth too high. The moduli are Voigt's averages, an upper bound. Neighbours are counted within 1.32 times the cation's usual distance to its three nearest anions, and their means are over the cations. The mean bond length averages each kind of bond's median. The formation energy is from the elements' crystals and molecules, whose runs had their own cutoff and k-meshes, with no correction. The electrons' responses are plain r²SCAN's. The spectrum is of independent electrons on a finer mesh, with the empty bands raised by HSE06's shift. Tauc's line is fitted where α is 30,000 to 200,000 per cm, and no gap is given where it ends well below the cells' lowest transitions. The index is at 633 nm, from ε∞ in a finite field, with that spectrum's dispersion.", "check_against_measurements": {"summary": "Against measurements on dense films and bulk glasses of oxides and oxynitrides, this method's mean error, and its root-mean-square error in a change, were: density 1% low and 5% (45 cases); Young's modulus 18% low and 21% (29 cases); index 1% high and 3% (34 cases); dielectric constant κ 3% low and 37% (76 cases); Tauc gap 13% low and 23% (31 cases, and 1 with no value). Over amorphous materials of all sorts, they were 1% high and 2% for 50 bond lengths, and 1% high and 13% for 53 coordination numbers. No formation energy or thermal conductivity was compared.", "properties": {"density": {"bar": "met", "least_change_taken_as_resolved": "12%"}, "Young's modulus": {"bar": "missed, with an error in a change of 21% (23% among films), against a bar of 11% and 64% for predicting no change", "least_change_taken_as_resolved": "26%"}, "refractive index": {"bar": "missed, with an error in a change of 4.1% among films, against a bar of 3.5% and 19% for predicting no change", "least_change_taken_as_resolved": "7%"}, "dielectric constant κ": {"bar": "missed, with an error in a change of 37% (45% among films), against a bar of 15% and 90% for predicting no change", "least_change_taken_as_resolved": "57%"}, "Tauc gap": {"bar": "missed, with an error in a change of 23%, against a bar of 9% and 39% for predicting no change", "least_change_taken_as_resolved": "26%"}, "mean bond length": {"bar": "missed, with an error in a change of 2.7% among films, against a bar of 2% and 22% for predicting no change", "least_change_taken_as_resolved": "4%"}, "mean coordination number": {"bar": "missed, with an error in a change of 13% (15% among films), against a bar of 10% and 69% for predicting no change", "least_change_taken_as_resolved": "17%"}}}, "atoms_in_the_cell": {"Hf": 11, "O": 69, "Ta": 14, "Y": 8}, "density_g_per_cm3": 8.185, "youngs_modulus_gpa": 102.191, "mean_coordination": 6.212, "mean_bond_length_angstrom": 2.108, "formation_energy_ev_per_atom": -3.471, "bulk_modulus_gpa": 113.976, "shear_modulus_gpa": 37.833, "failures": [], "structure_from_the_learned_potential": {"cubic_cell_side_angstrom": 10.908, "positions_angstrom": {"Hf": [[2.462, 3.033, 1.122], [4.597, 8.681, 10.405], [0.674, 9.692, 2.065], [10.284, 5.277, 10.642], [8.173, 3.13, 9.387], [9.909, 2.059, 1.246], [0.966, 6.94, 4.203], [10.888, 4.862, 7.212], [5.227, 1.11, 5.804], [9.635, 0.183, 8.759], [8.427, 8.506, 0.364]], "O": [[8.113, 3.566, 5.175], [1.551, 5.7, 10.838], [1.823, 4.416, 8.196], [3.514, 3.843, 10.402], [10.249, 5.506, 1.917], [8.872, 1.947, 7.88], [7.442, 8.807, 5.683], [3.838, 8.728, 1.386], [8.327, 9.525, 9.284], [2.76, 1.331, 9.545], [0.003, 0.656, 2.209], [8.814, 3.78, 0.316], [0.018, 4.655, 4.756], [4.86, 10.634, 0.058], [10.015, 8.188, 6.581], [7.64, 7.313, 7.713], [5.487, 1.188, 2.327], [3.134, 1.28, 1.35], [10.836, 6.476, 8.717], [9.864, 1.285, 5.011], [0.04, 2.943, 6.556], [6.331, 7.701, 0.333], [4.411, 5.563, 8.021], [9.325, 1.28, 10.358], [4.872, 2.934, 4.773], [8.65, 9.985, 3.296], [6.812, 6.257, 5.191], [8.73, 6.577, 10.507], [7.546, 4.815, 2.739], [4.068, 5.349, 5.458], [8.012, 1.758, 2.099], [2.432, 7.174, 8.325], [8.635, 10.607, 7.032], [1.294, 7.677, 2.358], [7.081, 4.47, 8.385], [10.022, 4.132, 8.982], [5.931, 10.708, 7.471], [2.617, 10.26, 3.086], [4.017, 1.724, 7.249], [5.138, 6.731, 2.832], [8.03, 7.532, 2.184], [5.635, 9.798, 3.048], [0.56, 9.169, 4.254], [2.21, 3.34, 5.509], [10.197, 9.017, 0.872], [6.531, 2.3, 6.893], [6.217, 5.093, 0.436], [2.316, 5.594, 3.537], [0.618, 0.725, 8.352], [7.446, 10.209, 0.937], [0.23, 9.336, 9.066], [7.107, 0.809, 4.85], [1.732, 10.162, 0.388], [0.553, 3.203, 0.567], [5.904, 8.524, 8.926], [9.647, 6.724, 4.337], [3.986, 3.999, 2.23], [1.206, 6.495, 6.291], [2.883, 7.861, 4.87], [10.062, 3.101, 3.139], [4.145, 10.348, 5.286], [1.852, 2.926, 3.188], [1.682, 9.327, 6.752], [4.791, 7.887, 6.62], [9.064, 5.41, 6.684], [4.008, 6.698, 10.475], [6.478, 2.3, 10.225], [1.533, 0.854, 5.285], [3.352, 9.603, 9.024]], "Ta": [[1.872, 10.572, 9.525], [7.176, 9.275, 7.682], [4.167, 10.675, 1.888], [7.245, 0.043, 2.595], [8.379, 6.944, 5.946], [2.276, 10.031, 5.059], [2.917, 5.361, 9.498], [9.396, 4.912, 3.386], [0.597, 7.965, 7.785], [6.648, 6.368, 1.797], [8.257, 1.93, 5.971], [0.464, 2.624, 4.637], [3.354, 3.995, 4.121], [3.387, 6.761, 6.642]], "Y": [[6.474, 6.273, 9.397], [9.569, 9.955, 5.14], [6.36, 3.078, 1.409], [5.409, 8.206, 4.544], [3.064, 6.663, 1.692], [6.066, 4.407, 6.332], [4.999, 1.096, 9.151], [1.976, 2.279, 7.547]]}}, "structure_relaxed_by_dft": {"cubic_cell_side_angstrom": 10.859, "positions_angstrom": {"Hf": [[2.447, 3.077, 1.068], [4.579, 8.65, 10.384], [0.644, 9.671, 2.091], [10.276, 5.222, 10.628], [8.16, 3.111, 9.357], [9.852, 2.055, 1.249], [0.917, 6.895, 4.168], [10.855, 4.809, 7.181], [5.234, 1.105, 5.75], [9.578, 0.159, 8.731], [8.39, 8.459, 0.368]], "O": [[8.149, 3.572, 5.098], [1.618, 5.576, 10.837], [1.832, 4.363, 8.139], [3.59, 3.747, 10.289], [10.195, 5.493, 1.93], [8.829, 1.921, 7.855], [7.396, 8.765, 5.643], [3.81, 8.697, 1.406], [8.277, 9.458, 9.245], [2.73, 1.315, 9.471], [0.046, 0.714, 2.255], [8.775, 3.767, 0.336], [0.02, 4.651, 4.724], [4.828, 10.608, 0.049], [9.948, 8.144, 6.58], [7.577, 7.277, 7.676], [5.453, 1.19, 2.356], [3.127, 1.327, 1.318], [10.808, 6.421, 8.741], [9.834, 1.249, 4.945], [10.85, 2.906, 6.496], [6.302, 7.68, 0.347], [4.425, 5.511, 7.977], [9.295, 1.263, 10.329], [4.85, 2.918, 4.718], [8.684, 9.946, 3.218], [6.777, 6.198, 5.151], [8.698, 6.536, 10.48], [7.479, 4.773, 2.722], [4.039, 5.341, 5.434], [7.969, 1.759, 2.098], [2.427, 7.092, 8.293], [8.58, 10.558, 7.003], [1.264, 7.661, 2.345], [7.059, 4.439, 8.352], [10.001, 4.088, 8.947], [5.889, 10.694, 7.436], [2.59, 10.241, 3.093], [4.036, 1.799, 7.18], [5.088, 6.691, 2.839], [7.995, 7.497, 2.205], [5.623, 9.752, 3.021], [0.548, 9.134, 4.262], [2.18, 3.354, 5.473], [10.154, 9.026, 0.843], [6.533, 2.306, 6.82], [6.186, 5.079, 0.426], [2.282, 5.579, 3.526], [0.594, 0.687, 8.285], [7.398, 10.177, 0.9], [0.207, 9.273, 9.062], [7.118, 0.795, 4.818], [1.725, 10.154, 0.427], [0.523, 3.212, 0.541], [5.862, 8.497, 8.892], [9.581, 6.713, 4.324], [3.951, 4.047, 2.18], [1.177, 6.478, 6.264], [2.862, 7.836, 4.848], [10.018, 3.104, 3.114], [4.144, 10.293, 5.265], [1.864, 2.917, 3.15], [1.696, 9.262, 6.763], [4.792, 7.871, 6.601], [9.034, 5.381, 6.677], [4.003, 6.659, 10.416], [6.47, 2.278, 10.195], [1.545, 0.861, 5.294], [3.291, 9.496, 9.009]], "Ta": [[1.836, 10.505, 9.493], [7.115, 9.236, 7.645], [4.126, 10.657, 1.877], [7.224, 0.036, 2.576], [8.331, 6.903, 5.929], [2.268, 9.972, 5.058], [2.965, 5.291, 9.425], [9.316, 4.887, 3.401], [0.575, 7.906, 7.776], [6.605, 6.336, 1.807], [8.273, 1.947, 5.938], [0.47, 2.596, 4.57], [3.343, 3.998, 4.092], [3.359, 6.769, 6.593]], "Y": [[6.443, 6.241, 9.364], [9.49, 9.897, 5.115], [6.306, 3.078, 1.397], [5.384, 8.173, 4.509], [3.037, 6.622, 1.683], [5.996, 4.394, 6.347], [4.962, 1.16, 9.113], [1.959, 2.218, 7.465]]}}, "run_times": ["melt and quench on the learned potential PET-MAD-S 1.6 (with VASP's single points, to correct its pressure), 6 runs (99 to 102 atoms): 6,989 to 10,117 s each on 4 vCPUs (AMD EPYC).", "r²SCAN+rVV10 relaxation in VASP, 6 runs (99 to 102 atoms): 464 to 1,218 s each on 16 vCPUs (AMD EPYC).", "r²SCAN response to a field in VASP, 4 runs (99 to 102 atoms): 981 to 2,486 s each on 16 vCPUs (AMD EPYC, Intel Xeon).", "r²SCAN+rVV10 force constants in VASP, 4 runs (99 to 102 atoms): 597 to 1,178 s each on 16 vCPUs (AMD EPYC, Intel Xeon).", "r²SCAN+rVV10 elastic constants in VASP, 6 runs (99 to 102 atoms): 809 to 1,599 s each on 16 vCPUs (AMD EPYC, Intel Xeon).", "HSE06 levels in VASP, 4 runs (99 to 102 atoms): 233 to 388 s each on 16 vCPUs (AMD EPYC, Intel Xeon).", "r²SCAN optical spectrum in VASP, 4 runs (99 to 102 atoms): 567 to 1,262 s each on 16 vCPUs (AMD EPYC, Intel Xeon)."]}